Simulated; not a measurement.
{"film": "amorphous InGaZnO₄ of low density (4.75 g/cm³)", "defect": "one added H", "method": "Plane-wave PAW DFT in VASP 6.6.1, with the potentials In_d, Ga_d_GW, Zn, O and H, at 450 eV, in a periodic amorphous cell of about 72 metal atoms, made self-consistent at the one k-point (¼, ¼, ¼). Each run begins with a rough one in PBEsol, which in a charged cell gives a BRMIX warning, as it starts from neutral atoms. Every run is a single point at a structure that r²SCAN relaxed in our DFT code, in a cell that a learned potential had quenched. A defect's structure is a minimum from a search about one site. It needn't be the lowest there, nor its charge the stable one. The cell has one defect for about 100 O, and a uniform background cancels any charge. Its O are matched to the perfect film's by the least movement, which also names any vacant site, and a distance from the defect is from the nearest of that site and its H. r²SCAN and LAK are meta-GGAs, and HSE06 is a screened hybrid. A shift is a core electron's binding energy, as XPS sees it, less its element's mean in the perfect cell. An initial-state shift has no hole, and is that of the depth of r²SCAN's 1s level, for the metals too. A shift with the hole comes from the cost in total energy of taking an electron from one atom's O 1s, In 3d, Ga 2p or Zn 2p shell and out of the cell, while the valence electrons relax, without spin, and the atoms and the other core electrons are held. That cost less the 1s level's depth is set against its mean over eight O, or two atoms of that metal, drawn at random from the perfect cell, and the difference is added to the initial-state shift. A defect's cell is aligned with the perfect one on the levels of the half of the atoms that lie furthest from the defect. The atoms described are any hydroxyl's O, the nearest metal to any H on metal and, where electrons are trapped, the nearby metal or pair of metals whose spheres gain most s electrons in r²SCAN. Beside an H, those must also match the metals that hold the electrons in our DFT code. If that leaves no O or no metal, the most changed one is added, which is that within 4 Å whose 1s level the defect moves most, up or down. In, Ga and Zn count as bonded to O within 2.65, 2.35 and 2.5 Å, and to H within 2.45, 2.2 and 2.25, and H to O within 1.3.", "film's_making": "The film is modelled by 8 cubic, periodic and stoichiometric cells of 168 atoms, with no surface and no hydrogen of their own. A learned potential cooled each from a melt, at 10 K/ps from 1,900 to 700 K, in a swollen box that it then released, which left it less dense, with wider voids. r²SCAN relaxed the cells to zero pressure, though a cube keeps a shear stress of about 1 GPa, and aged them: it put a vacancy (neutral, and +2) or a proton at each O, or a hydride beside each metal atom, relaxed, undid that and relaxed again, and kept any form that was over 0.04 eV lower with no O–O or metal–metal bond. A wider search can still find lower ones. A sputtered or ALD film isn't made so, and its structure may differ.", "known_errors": "An initial-state shift can have the wrong sign beside a defect: in our first 450 or so defects, r²SCAN's hole added 0.4 to 1.0 eV at a hydroxyl, and took 0.3 to 1.0 eV from a metal with trapped electrons, 0.2 ± 0.1 from a hydride's metal and 0.1 ± 0.2 from an O beside a vacancy. Beside a charged defect that was alone, with no free carriers, the shifts would be roughly 0.2 eV higher for each positive charge and lower for each negative one, which can be 100% of them, and that isn't added. The few drawn atoms leave the zero of the shifts with a hole unsure by about 0.04 eV, or 8% of a shift of 0.5 eV. In five defects' cells, a cutoff of 600 eV or four k-points moved r²SCAN's shifts by at most 0.01 eV, or 2% of their mean size. Between gases, such shifts were within about 5% of those of PySCF with all electrons, though each metal had only two or three gases. No larger cell was tried, and no second code has repeated a film.", "lab_check": "Against hydroxyls' measured O 1s shifts in eight crystalline hydroxides and oxyhydroxides, r²SCAN's were 14% (0.16 eV) off on average, mostly too small, which passes our bar of 25%. LAK's and HSE06's were 12% off. In amorphous InGaZnO₄, ZnGa₂O₄ and ZnAl₂O₄, seven separations of O 1s from a metal's line, less the same in that metal's own oxide, were 92% (0.23 eV) off in r²SCAN, which misses that bar, though the sources themselves scatter by 0.1 to 0.3 eV. The shifts of metal–metal bonds in GaSe and InSe had the right sign and were 33% too small, but are too few for a test. No shift at a vacancy or a hydride was checked.", "series": "XPS shifts: added H atoms in amorphous InGaZnO₄ of low density (4.75 g/cm³)", "cell": {"name": "cell 5, site 150", "atoms_with_no_defect": "In24 Ga24 Zn24 O96", "side_Å": 13.77, "film's_density_g/cm³": 4.75}, "charge": "−1", "hydrogen_is": "H on metal", "atoms_within_4_Å_of_the_defect_or_described_below,_by_their_numbers_in_this_cell,_xyz_in_Å": "H 168: 0.00 0.00 0.00; In 14: -0.86 -1.67 -0.15; In 6: 1.27 0.36 -1.57; O 108: -0.44 -0.95 -2.26; O 133: 0.66 2.29 -0.79; O 132: -1.91 -0.83 1.44; O 118: 1.01 -2.33 0.69; O 95: 2.62 0.28 0.10; In 23: -0.76 0.41 2.65; In 17: 1.78 1.76 1.25; O 150: -0.21 2.21 1.77; Zn 51: 2.24 -1.10 1.44; O 146: 1.45 0.25 2.75; Ga 28: -0.70 3.11 0.27; O 125: 2.21 -1.31 -2.51; O 144: -2.40 -2.54 -1.43; Ga 36: 0.67 -2.07 -3.25; In 20: -2.49 -1.06 -2.88; O 78: -2.48 3.10 -0.16; O 79: 1.17 1.48 -3.50", "about_this_form": ["This form is a minimum in r²SCAN, but not in HSE06. Relaxing it in HSE06 in our DFT code led to another structure, with a move of 0.7 Å. All values here, HSE06's included, are at r²SCAN's structure.", "The perfect film here is a lower form of the cell, to which the search for this defect led, though the drawn atoms are the first form's.", "This form came from a search for H on metal, which usually isn't the lowest at this charge: in r²SCAN a hydroxyl beside a metal–metal bond is often lower."], "atoms": [{"line": "O 1s of atom 108", "is": "the most changed O within 4 Å", "neighbours_(and_how_many_O_each_metal_has)": "Ga at 1.87 Å (4 O), In at 2.15 Å (5 O), In at 2.26 Å (5 O), In at 2.27 Å (5 O)", "from_the_defect_Å": 2.49, "in_the_perfect_film": "Ga at 1.94 Å (4 O), In at 2.16 Å (5 O), In at 2.23 Å (5 O), In at 2.28 Å (5 O)", "moved_from_there_Å": 0.27, "initial-state_shift_in_r²SCAN_eV": 0.23, "of_which_the_change_from_the_perfect_film_eV": -0.73, "shift_with_the_hole_eV": {"r²SCAN": 0.01, "LAK": 0.0, "HSE06": 0.03}}, {"line": "In 3d of atom 14", "is": "the nearest metal to an H on metal", "neighbours": "O at 2.08, 2.15, 2.18, 2.27 and 2.34 Å; H at 1.88 Å; nearest metal Ga at 2.97 Å", "from_the_defect_Å": 1.88, "in_the_perfect_film": "O at 2.04, 2.10, 2.12, 2.16 and 2.21 Å; nearest metal Ga at 2.89 Å", "moved_from_there_Å": 0.22, "initial-state_shift_in_r²SCAN_eV": 0.2, "of_which_the_change_from_the_perfect_film_eV": -0.32, "shift_with_the_hole_eV": {"r²SCAN": 0.03, "LAK": 0.05, "HSE06": 0.02}}], "other_atoms_within_4_Å": {"columns": "the atom (and its neighbours), its distance from the defect in Å, its initial-state shift in r²SCAN, and the change in that from the perfect film, in eV", "rows": ["In 6 (5 O and 1 H, was 5 O) 2.06 0.06 -0.24", "O 133 (In2GaZn) 2.51 -0.07 -0.24", "O 132 (In2Zn) 2.53 -0.14 -0.58", "O 118 (InGaZn) 2.63 -0.10 -0.41", "O 95 (In2Zn) 2.64 -0.48 -0.50", "In 23 (5 O) 2.79 -0.33 -0.17", "In 17 (5 O) 2.80 -0.17 -0.27", "O 150 (In2Ga) 2.84 -0.45 -0.26", "Zn 51 (4 O) 2.88 -0.09 -0.25", "O 146 (In2Zn2) 3.12 -0.29 -0.19", "Ga 28 (4 O) 3.20 -0.28 -0.11", "O 125 (InGaZn) 3.59 -0.04 -0.32", "O 144 (In3Zn) 3.77 0.32 -0.28", "Ga 36 (4 O) 3.92 -0.05 -0.42", "In 20 (5 O) 3.95 -0.20 -0.30", "O 78 (Ga2Zn) 3.97 0.20 0.00", "O 79 (In2Zn2) 3.98 -0.24 -0.20"]}, "initial-state_shifts_in_r²SCAN_of_the_cell's_96_O": {"mean_change_from_the_perfect_film_of_the_11_within_4_Å_eV": -0.34, "greatest_eV": {"here": 0.72, "at_the_same_sites_in_the_perfect_film": 0.96}, "number_over_+0.8_eV": {"here": 0, "at_the_same_sites_in_the_perfect_film": 1}}, "rough_addition_to_the_shifts_beside_the_defect_if_it_were_alone,_with_no_background_or_free_carriers,_as_a_point_charge_in_the_film's_calculated_static_permittivity_eV": -0.3, "mean_seconds_for_one_hole_on_16_vCPUs,_with_the_last_two_starting_from_r²SCAN's_orbitals": {"the start in PBEsol": 380, "r²SCAN": 649, "LAK": 754, "HSE06": 3642}, "run_times": ["r²SCAN ground state, with core levels and field gradients, in VASP, 2 runs (168 to 169 atoms): 593 to 750 s each on 16 vCPUs (AMD EPYC).", "single points with a core hole in r²SCAN, then LAK, then HSE06, in VASP, 2 runs (169 atoms): 5,380 to 5,474 s each on 16 vCPUs (AMD EPYC).", "LAK ground state, with core levels and field gradients, in VASP (169 atoms): 1,190 s on 16 vCPUs (AMD EPYC).", "HSE06 ground state, with core levels and field gradients, in VASP (169 atoms): 3,075 s on 16 vCPUs (Intel Xeon)."]}